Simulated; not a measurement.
{"formula": "Ca2Pt3Sn5", "space_group": "Pnma", "property": "orbital make-up of the electronic states", "method": {"name": "r²SCAN, with Löwdin's projections of the states", "program": "our DFT code", "known_error": "In our tests on 61 crystals, our DFT code and VASP agreed within 0.05 eV on a centre and 1 point on a share nine times in ten, but another choice of orbitals often changes a share by 10 to 60% of itself, and typically moves a centre by 0.1 eV, or by 0.3 for an early metal's d and 0.7 for a metal's p."}, "notes": ["Our DFT code projects the states on free atoms' orbitals, made orthogonal by Löwdin's method, and our own script averages over energy, so counts and shares are approximate.", "A shell's centre is the mean energy of the middle 80% of its filled states, over all its element's atoms, and its marks are the means around their 10% and 90% points. Its count includes its share of the bonds, so a formally empty shell has one too.", "Energies are from the Fermi level, and states are counted down to −12 eV, or −17 for Sn 5s and Sn 5p. A shell may have gaps between its marks, so its centre is a mean and needn't be a level. Weight in a distant band can pull a mark far out, and the centre too.", "Densities of states are of both spins, and are converged to about 5%, except beside narrow peaks and in dips. Those at the Fermi level are averaged over about 0.1 eV, so beside a steep edge they take in its tail.", "The rest of the states lies in shells that aren't named, such as most elements' outer s, or in no orbital, as between the atoms. Most metals' empty p shells aren't projected on, so their neighbours' counts and shares take in part of that weight.", "The empty d shell of Ca is projected on for the shares, and not for the counts.", "The d shell of Ca is wide enough to take in part of the neighbours' states, so its weight at the Fermi level can be too high.", "These states are calculated without spin–orbit coupling, which would split Pt 5d and Sn 5p."], "structure": {"cell": {"a": 7.417, "b": 4.47, "c": 26.569}, "sites": [["Ca", "4c", 0.2158, 0.25, 0.2266], ["Ca", "4c", 0.2481, 0.25, 0.9228], ["Pt", "4c", 0.2445, 0.25, 0.528], ["Pt", "4c", 0.4609, 0.25, 0.3574], ["Pt", "4c", 0.499, 0.25, 0.8003], ["Sn", "4c", 0.0393, 0.25, 0.0434], ["Sn", "4c", 0.0943, 0.25, 0.347], ["Sn", "4c", 0.1212, 0.25, 0.7977], ["Sn", "4c", 0.2899, 0.25, 0.6316], ["Sn", "4c", 0.4643, 0.25, 0.0431]], "relaxed_in": "r²SCAN", "starting_structure": "a calculated one from the Materials Project"}, "values": {"filled_shells": {"Pt 5d": {"electrons_per_atom": 9.1, "centre_eV": -3.65, "lower_mark_eV": -5.2, "upper_mark_eV": -2.1}, "Sn 5s": {"electrons_per_atom": 1.5, "centre_eV": -7.53, "lower_mark_eV": -10.0, "upper_mark_eV": -2.1}, "Sn 5p": {"electrons_per_atom": 2.8, "centre_eV": -3.33, "lower_mark_eV": -7.1, "upper_mark_eV": -0.6}}, "states_at_the_fermi_level_per_eV_per_atom": 0.26, "mean_states_per_eV_per_atom_in_ranges_from_the_fermi_level": {"−1.5 to 0 eV": 0.46, "−0.3 to 0 eV": 0.3, "0 to 0.3 eV": 0.24, "0 to 1.5 eV": 0.29}, "shares_at_the_fermi_level_percent": {"Sn 5p": 49, "Pt 5d": 17, "Ca 3d": 15, "Sn 5s": 9, "the rest": 9}, "states_at_the_fermi_level_per_eV_per_atom_of_its_element": {"Ca 3d": 0.2, "Pt 5d": 0.15, "Sn 5s": 0.05, "Sn 5p": 0.26}}, "ground_state": {"method": "r²SCAN", "program": "our DFT code", "energy_above_hull_meV_per_atom": 0, "magnetic_order": "none"}, "notes_on_the_results": {"notes": ["Within 1.5 eV of the Fermi level the density of states, per eV and atom and averaged over about 0.1 eV, is highest (0.55) at −1.20 eV. Within 1.5 eV of the Fermi level it is lowest (0.17) at +0.50 eV."]}, "run_times": {"this_property": ["Our DFT code, r²SCAN single point with density of states, 2 runs (40 atoms, 120 k-points, 405-point k-mesh for the density of states): 5.9 to 6.2 min each on 16 vCPUs (AMD EPYC).", "Of these, the runs added for the analysis of the shells (methods run: r²SCAN) used 95 vCPU-minutes.", "Of these, the runs added for the analysis of the Fermi level (methods run: r²SCAN) used 99 vCPU-minutes.", "A calculation may also rest on runs that weren't added for it."]}}